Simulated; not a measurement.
{"formula": "Rb2Ga2Sb2O7", "space_group": "P-3m1", "property": "Bader charges", "method": {"name": "r²SCAN, with Bader's analysis of the density", "program": "our DFT code", "known_error": "In our tests on over 100 crystals, our DFT code's and VASP's mean charges of an element differed by 0.01 e in the median, and by about 0.3 e at most, in perchlorates, where our DFT code's match a calculation with all the electrons."}, "notes": ["Sites are numbered by element in the order of the structure's list, and are given only where an element's atoms differ by 0.05 e or more.", "A Bader charge is not an oxidation state: in a salt it's usually smaller, and in an alloy it also counts how the atoms share the space.", "Our own script averages the atoms' charges, and gives any maximum of the density on a bond between two like atoms of a non-metal or metalloid to those atoms.", "The values leave out spin–orbit coupling.", "The remaining notes are on the crystal's structure and ground state.", "The gap in r²SCAN is typically 20 to 30% too narrow, by our tests."], "structure": {"cell": {"a": 5.776, "c": 8.576}, "sites": [["Rb", "2d", "1/3", "2/3", 0.4073], ["Ga", "2c", 0, 0, 0.2081], ["Sb", "2d", "1/3", "2/3", 0.8403], ["O", "1a", 0, 0, 0], ["O", "6i", 0.1718, 0.8282, 0.7121]], "relaxed_in": "r²SCAN", "starting_structure": "a calculated one, made by putting other elements into a structure from the Materials Project or the Crystallography Open Database and relaxing it with the learned potential PET-OMat"}, "values": {"mean_charges_e": {"Rb": 0.87, "Ga": 1.96, "Sb": 1.83, "O": -1.33}, "charges_of_unlike_sites_e": {"O1": -1.39, "O2": -1.32}, "mean_basin_volumes_Å3": {"Rb": 25.7, "Ga": 9.2, "Sb": 27.4, "O": 17.5}}, "ground_state": {"method": "r²SCAN", "program": "our DFT code", "energy_above_hull_meV_per_atom": 0, "magnetic_order": "none"}, "run_times": {"this_property": ["Our DFT code, r²SCAN single point with Bader charges (13 atoms, 240 k-points): 16 s on 4 vCPUs (Intel Xeon)."]}}